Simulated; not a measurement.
{"formula": "Sr2Ir2GaSi", "space_group": "P4mm", "property": "optical response and colour of a metal", "method": {"name": "r²SCAN", "program": "dft", "known_error": "In our tests on 21 metals, its reflectance near 633 nm missed the measured one by 4 percentage points in the median, but by 19 to 28 in copper, TiN and AuAl₂, and in an earlier test by 38 in VN."}, "notes": ["The spectrum is that of independent particles, without local fields or spin–orbit coupling. The free electrons' damping isn't calculated, but taken as 0.1 eV. The transitions between bands are smeared by 0.1 eV, and their lifetimes, which would smooth peaks and dips, are left out.", "A reflectance is a flat surface's at normal incidence, and the colour is that of its mirror reflection in daylight. They and ε are means over polarisations. The film is free-standing and has that mean ε, and the sunlight is AM1.5G. The sphere is far smaller than the wavelength, and a value for a range is a mean over photon energy.", "The lowest plasmon is taken as the first energy at which ε₁ rises through zero with an ε₂ under 2, or under 5 if that zero is sharp. The strongest peak of energy loss can lie far higher."], "structure": {"cell": {"a": 4.244, "c": 7.726}, "sites": [["Sr", "1a", 0, 0, 0], ["Sr", "1b", 0.5, 0.5, 0.3709], ["Ir", "2c", 0.5, 0, 0.6915], ["Ga", "1a", 0, 0, 0.5117], ["Si", "1b", 0.5, 0.5, 0.8348]], "relaxed_in": "r²SCAN", "starting_structure": "a calculated one from the Open Quantum Materials Database"}, "values": {"unscreened_plasma_energy_of_free_electrons_eV": 3.19, "least_unscreened_plasma_energy_over_polarisations_eV": 3.13, "polarisation_of_plasmon_and_onset": "none, as they are those of the mean ε", "lowest_plasmon_eV": 0.67, "interband_onset_eV": null, "width_of_clear_window_above_plasmon_eV": 0.0, "reflectance_percent": {"450 nm": 35, "550 nm": 42, "633 nm": 51, "650 nm": 53}, "permittivity_at_633_nm": {"ε1": -0.55, "ε2": 12}, "interband_ε2": {"0.5 eV": 2.1, "0.75 eV": 2.4, "1 eV": 15, "1.25 eV": 28, "1.5 eV": 22, "2 eV": 12, "3 eV": 8.6, "5 eV": 4.2}, "plasmonic_quality_−ε1/ε2_at_633_nm": 0.04, "colour_CIELAB": {"L*": 72, "a*": 3, "b*": 8, "C*": 9}, "sunlight_absorbed_by_an_opaque_piece_percent": 51, "daylight_through_a_10_nm_film_percent": 37, "width_of_hyperbolic_range_eV": 0.0, "absorption_of_a_small_sphere_in_water_um2_per_um3": {"400 to 700 nm": 22, "700 to 1350 nm": 4.7}, "mean_interband_ε2_from_800_to_2500_nm": 15}, "ground_state": {"method": "r²SCAN", "program": "dft", "energy_above_hull_meV_per_atom": 8, "magnetic_order": "none"}, "notes_on_the_results": {"notes": ["The free electrons' plasma energy is 3.19 eV (3.1 across c and 3.3 along c). With the transitions between bands, the lowest plasmon lies at 0.67 eV, where the mean ε₁ rises through zero and ε₂, with the free electrons' part, is 4.5. With such a loss a zero counts only if its width is under a fifth of its energy, and this one's width is 0.09 eV, which depends on the assumed damping. By axis, the lowest plasmons are: 0.68 eV across c and 7.26 eV (a zero at 0.65 eV is too damped) along c.", "Up to 8 eV, the mean ε₂ of the transitions between bands has local peaks of 28 at 1.3 eV and 5.9 at 5.6 eV. It is already over 1 at 0.3 eV, the lowest energy that is looked at, so no onset is given. It is over 1 at the plasmon, so no clear window, in which it would stay under 1, opens there.", "At 633 nm, by axis, ε is 1.4 + 16i across c and −4.6 + 5.6i along c. Depending on the polarisation, it reflects 48% across c and 56% along c, a contrast of 8 points.", "Between 0.5 and 5 eV, a small sphere of it in water absorbs with its most prominent peak at 4.84 eV, where its cross-section for each volume is 72 μm² per μm³ and ε is −0.81 + 4.4i for the polarisation that absorbs most. The sphere's plasmon needs ε₁ near −3.5 and a small ε₂.", "From 3.38 eV to 5.05 eV, ε₁ is negative for one polarisation and positive for another, and that is the widest of several such stretches. But to count as hyperbolic it has to be larger in size than ε₂ in both, and no such range is 0.05 eV wide. Within that stretch it comes nearest at 4.00 eV, where ε is −2.1 + 7.3i across c and 4.3 + 6.7i along c."]}, "run_times": {"this_property": ["r²SCAN single point with independent-particle optics (6 atoms, 392 k-points, 196-point k-mesh for the optics, 97 bands, k·p interpolation between the k-points): 55 s on 4 vCPUs (AMD EPYC)."]}}